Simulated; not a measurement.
{"formula": "Mn2FeGe", "space_group": "F-43m", "property": "magnetic moments under pressure", "method": {"name": "r²SCAN, from cells of slightly less and more volume with the shape and atoms relaxed, at 0 K", "program": "dft", "known_error": "In our tests of r²SCAN on three strongly magnetic metals, the net moment's fall with pressure was within 12% of the measured one in two of them, but three times too small in YFe₂, and in 29 crystals whose d ln m/d ln V was 1 or more, another meta-GGA found no magnetic order in half, and typically differed by a factor of two in the rest."}, "notes": ["r²SCAN can give V, Cr or Mn moments that are too large, or that the real metal lacks, and may then make it far too soft. In one test, on ten metals in which a third or more of the atoms were of those elements and had at least 1 μB, three bulk moduli were 24 to 43% below the measured ones, and the rest within 18%.", "The remaining notes are on the crystal's structure and ground state.", "r²SCAN puts the magnetic metals Cr, Fe and Co too low in energy beside many of their compounds, so one that has been made can seem unstable, most of all where that element is among its competing phases.", "r²SCAN can give a metal moments that are too large, or that the real one lacks, and can choose the wrong order.", "r²SCAN's large moments on Mn made several metals' volumes over 5% too large in our tests."], "caution": "Some of these results are doubtful; see the notes after them.", "structure": {"cell": {"a": 5.907}, "sites": [["Mn", "4a", 0, 0, 0], ["Mn", "4c", 0.25, 0.25, 0.25], ["Fe", "4b", 0.5, 0.5, 0.5], ["Ge", "4d", 0.75, 0.75, 0.75]], "relaxed_in": "r²SCAN", "starting_structure": "a calculated one from the Open Quantum Materials Database"}, "values": {"log_moment_slope_with_log_volume": 1.13, "hydrostatic_bulk_modulus_GPa": 104}, "ground_state": {"method": "r²SCAN", "program": "dft", "energy_above_hull_meV_per_atom": 88, "magnetic_order": "antiferromagnetic"}, "notes_on_the_results": {"notes": ["With 2% less and more volume (steps of 0.02 in ln V), and the shape and atoms relaxed, in the same magnetic order, the pressure changes by +2.16 and −1.99 GPa, which is a bulk modulus of 104 GPa.", "The integral of the spin density's size, which is 2.35 μB per atom, changes by −2.31% when squeezed and by +2.19% when stretched, so d ln m/d ln V is 1.13.", "In this method a strain lowers the structure's energy, so it is mechanically unstable, and these results are for it with its symmetry kept.", "The remaining notes are on the crystal's structure and ground state.", "Another structure of this formula, one built by analogy with a form of Co₂FeGe, in space group Fm-3m, lies 25 meV per atom below the crystal.", "In its magnetic order, a distortion strains the crystal by up to 1.7% and shifts atoms by up to 0.03 Å, which is averaged out in the structure that is given."]}, "run_times": {"this_property": ["r²SCAN relaxation in a fixed cell, 5 runs (8 atoms, 864 k-points, spin-polarised): from 16 s (1 step) to 33 s (4 steps) on 16 vCPUs (AMD EPYC), summing to 2.0 min."]}}